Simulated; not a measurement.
{"step": "CH2* → CH* + H*", "face": "Mo(110)", "about": "Part of a network of reactions for the thermal atomic layer deposition of Mo on itself. The slab was cut from the crystal at rev-vdW-DF2's lattice (a = 3.149 Å), and is 6.7 Å thick, with its lowest 50% of atoms held. In rev-vdW-DF2's tests of this slab with Cl, CO and an adatom, a finer k-mesh than the energies' moved an energy of adsorption by up to 0.03 eV (1.5%), a wider cell (where the site was the same) by 0.02 eV (0.8%), and more held layers by 0.02 eV (0.9%), where the percentages are of those energies' mean size. ", "method": "Plane-wave PAW DFT in our DFT code. rev-vdW-DF2 made the structures and vibrations, from starts that learned potentials proposed, and r²SCAN+rVV10, optB88-vdW and RPBE are single points on those structures. optB88-vdW is close kin to rev-vdW-DF2, so their agreement shows little, and RPBE has no dispersion, so it binds large fragments too weakly. A star marks what is adsorbed. Each fragment is alone in its cell on a clean face, where a film that grows is crowded and rough. Energies are electronic, with no zero-point energy unless they say so. The slab is Mo64, with its lowest 32 atoms held, in a cell of 1.12 nm² by 22.5 Å, with a dipole correction. Its k-mesh is 2×2 shifted for structures and 3×3 for energies, which are extrapolated from a Gaussian smearing of 0.2 eV. Each energy had a search for lower electronic states. rev-vdW-DF2's also tested for a magnet, and the other methods have spin only where it found one. Wavenumbers are with the slab held still, so by the reduced mass the stretch of a bond to one of its atoms is too low, by up to about half where that atom is much the lighter. Reactants and products are each at their lowest found, and apart, from runs that aren't among those timed here. Atoms count as bonded within 1.22 times the sum of their covalent radii plus 0.1 Å, and hollows of different stacking aren't told apart.", "search": "The learned potential PET-MAD began 18 scans and 40 guesses with the bonds half made, and refined the lowest, which it also tried at 24 other places. Another learned potential climbed from 32 copies of the lowest tops. DFT tried 1 of the lowest paths, and a lower one may exist. Moves between sites and conformers are taken to be faster than the step. One calculator jumped between all these structures, which is the likely cause of any warning on its trajectory's energy.", "known_errors": ["Against 15 barriers of small molecules on Ru, Rh, Ir and NiAl, derived from measurements (three are those of functionals that match molecular beams, one of them RPBE), the mean absolute error was 0.41 eV (46% of the mean size) in rev-vdW-DF2, 0.50 (55%) in r²SCAN+rVV10, 0.35 (39%) in optB88-vdW and 0.16 (18%) in RPBE. On average rev-vdW-DF2 put the 7 from the gas 0.56 eV (77%) too low, the 5 splittings on the surface 0.29 eV (31%) too low and the 3 recombinations 0.28 eV (22%) too high. In rev-vdW-DF2, 29 differences between them of over 0.2 eV (0.87 on average) were 58% off, and 86% had the right sign. So rev-vdW-DF2 missed our pass mark (0.2 eV and 25%, with differences under 50% off and 85% right in sign). RPBE met it. Trends between faces are barely tested. No measured case had a halogen, a precursor or a large ligand, or was on Mo or a silicide.", "A random 162 steps were searched again on PET-MAD alone, about three times as hard and from another seed. In rev-vdW-DF2 its top was over 0.1 eV lower (about 14% of a typical barrier) in 24, and that much higher in 11. Only 10 of the lower ones were converged saddles that lead to the products, and those were at most 0.5 eV lower.", "As a test of the program alone, VASP made r²SCAN+rVV10 single points on the same structures for 1099 steps of smaller fragments without spin. Its barriers differed from our DFT code's by a mean 0.004 eV (0.6% of their mean size), and by at most 0.03."], "outcome": "The top is a saddle that was converged on DFT's forces, with a negative curvature along its mode. DFT relaxations from its two sides gave the structures before and after it. Those could stop at 0.05 eV/Å, so either may be a shelf and no true minimum.", "top_above_the_reactants_eV": {"rev-vdW-DF2": 0.17, "r²SCAN+rVV10": 0.16, "optB88-vdW": 0.2, "RPBE": 0.18, "range": "0.04 eV, 23% of their mean size (0.04 eV without RPBE)"}, "reaction_energy_eV": {"rev-vdW-DF2": -0.77, "r²SCAN+rVV10": -0.85, "optB88-vdW": -0.77, "RPBE": -0.75, "range": "0.10 eV, 13% of their mean size (0.08 eV without RPBE)", "signs": "agree"}, "rates": {"about": "By transition-state theory, at kT/h over the highest in free energy of the top and the two sides, with no tunnelling, diffusion or count of equivalent paths. Where two fragments meet, a constant is per site, and is to be multiplied by both coverages. The adsorbate's atoms vibrate harmonically on a rigid slab, with imaginary modes and those under 50 cm⁻¹ raised to that, which understates the entropy of what is loosely bound.", "°C": [200, 300, 400], "forward": {"rev-vdW-DF2_zero_point_change_to_the_top_eV": -0.07, "rev-vdW-DF2_prefactor_over_the_top_at_300_°C_per_s": "2.3e+12", "log10_rate_constant_per_s": {"rev-vdW-DF2": [11.3, 11.5, 11.6], "r²SCAN+rVV10": [11.4, 11.5, 11.7], "optB88-vdW": [11.0, 11.2, 11.4], "RPBE": [11.2, 11.4, 11.5], "range": [0.4, 0.3, 0.3], "range_without_RPBE": [0.4, 0.3, 0.3]}}, "backward": {"rev-vdW-DF2_zero_point_change_to_the_top_eV": -0.01, "rev-vdW-DF2_prefactor_over_the_top_at_300_°C_per_s": "1.0e+13", "log10_rate_constant_per_s": {"rev-vdW-DF2": [3.1, 4.9, 6.1], "r²SCAN+rVV10": [2.4, 4.3, 5.6], "optB88-vdW": [2.8, 4.6, 5.9], "RPBE": [3.2, 4.9, 6.2], "range": [0.8, 0.6, 0.6], "range_without_RPBE": [0.7, 0.6, 0.5]}}}, "in_rev-vdW-DF2": {"apart": {"CH2*": "C to 3 Mo; H to 1 Mo", "CH*": "C to 4 Mo", "H*": "H to 3 Mo"}, "along_the_path": {"before": {"eV_against_the_top_on_the_structures_mesh": -0.16, "parting_C1–H2_Å": 1.16, "bonded": "C to 3 Mo; H to 1 Mo"}, "top": {"eV_against_the_top_on_the_structures_mesh": 0.0, "parting_C1–H2_Å": 1.51, "bonded": "C to 4 Mo; H to 2 Mo"}, "after": {"eV_against_the_top_on_the_structures_mesh": -0.73, "parting_C1–H2_Å": 2.53, "bonded": "C to 4 Mo; H to 3 Mo"}}, "at_the_top": {"bonds_to_the_slab_Å": {"C1–Mo(s)": [2.09, 2.13, 2.5, 2.57], "H2–Mo(s)": [1.9, 2.04]}, "own_bonds_Å": {"C1–H3": 1.1}, "bader_charge_e": -1.0, "bader_charges_e": {"C1": -0.88, "H2": -0.18, "H3": 0.07}, "work_function_eV": {"clean": 4.84, "with_it": 4.7}, "d_band_centre_of_the_bonded_atoms_when_clean_eV": -0.21, "largest_move_of_a_slab_atom_Å": 0.09, "wavenumbers_cm-1": "917i 186 433 520 645 822 957 1378 2984", "structure_Å": "C1 0.00 0.00 1.34; H2 0.31 -1.48 1.42; H3 0.01 0.13 2.44; Mo(s) 1.82 -1.29 0.07; Mo(s) 0.96 1.32 0.03; Mo(s) -0.97 -1.36 0.02; Mo(s) -1.77 1.23 0.07"}}, "run_times": ["a search for a fragment's poses with the learned potential PET-MAD (67 atoms): 75 s on 16 vCPUs (AMD EPYC).", "a search for a step's saddles with the learned potential PET-MAD (67 atoms): 236 s on 16 vCPUs (AMD EPYC).", "rev-vdW-DF2 search for a saddle and its ends in our DFT code, with the learned potential PET-MAD choosing the steps (67 atoms): 345 s on 16 vCPUs (AMD EPYC).", "rev-vdW-DF2 relaxation of a slab in our DFT code (64 atoms): 29 s on 16 vCPUs (AMD EPYC).", "rev-vdW-DF2 single point on a slab in our DFT code, with a search for lower electronic states, 3 runs (64 to 67 atoms): 19 to 242 s each on 16 vCPUs (AMD EPYC).", "r²SCAN+rVV10 single point on a slab in our DFT code, with a search for lower electronic states, 2 runs (64 to 67 atoms): 123 to 159 s each on 16 vCPUs (AMD EPYC).", "optB88-vdW single point on a slab in our DFT code, with a search for lower electronic states, 2 runs (64 to 67 atoms): 37 to 45 s each on 16 vCPUs (AMD EPYC).", "RPBE single point on a slab in our DFT code, with a search for lower electronic states, 2 runs (64 to 67 atoms): 32 to 43 s each on 16 vCPUs (AMD EPYC).", "searches for saddles and their ends with a learned potential, and not DFT (67 atoms): 14 s on one shared H100.", "rev-vdW-DF2 force constants of an adsorbate by finite differences in our DFT code (67 atoms): 199 s on 16 vCPUs (AMD EPYC)."]}